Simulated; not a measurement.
{"material": "Hf₂Ni on GaAs(001)", "family": "metallic compounds on III–V and II–VI semiconductors", "design": {"semiconductor": "GaAs", "face": "(001)", "contact": "Hf2Ni"}, "name": "Hf₂Ni on GaAs(001)", "semiconductor": "GaAs", "semiconductor_face": "(001)", "contact": "Hf2Ni", "contact_structure": "relaxed from COD 1524523", "contact_space_group": "I4/mcm", "spin": "none, so any magnetic order is left out", "terminating_element": null, "segregated_element": null, "method": "Periodic cells of alternating semiconductor and contact, each with two interfaces and its own orientation of the contact, which takes the strain. The learned potential PET-MAD chose each cell's endings and arrangement. Our DFT code then relaxed all but the semiconductor's middle in r²SCAN (PAW, 480 eV). A barrier joins r²SCAN's Fermi level to the bulk's HSE06 band edges through the electrostatic potential in that middle, with spin–orbit coupling in the valence edge. It and the interface energy are means of the cell's two interfaces. The interface energy is against the bulk semiconductor and the strained contact, whose strain energy is the learned potential's, at the chemical potentials given, which are in the middle of any range that is left free, and against the pure element for any added atoms. That with no reservoir has each cell at the potentials that favour it least, of those that the two crystals allow. A relaxation has settled once its forces are under 0.12 eV/Å and the next step promises under 0.03 eV, or once they are under 0.35 eV/Å and two steps have gained under 0.03 eV.", "check_against_measurements": {"summary": "This method failed its comparison with measurements on such contacts. Against 47 published barriers of cleanly laid contacts on III–V crystals, nearly all pure metals and two on an antimony-covered face, it was 0.30 eV off (root mean square), and 0.19 eV too low on average. The difference between two contacts on one crystal was 0.22 eV off, which is worse than the 0.17 eV of predicting none, though the difference between two semiconductors under one metal did beat that. These compounds, the ordered alloys and interface energies are unchecked. So these values are this method's, and aren't known to be a real contact's.", "properties": {}}, "notes": ["arsenic's chemical potential is against its layers as r²SCAN relaxed them, which lie much further apart than in grey arsenic", "every interface is clean and at 0 K; the search lets the outer 3 to 4 Å of each crystal mix, which for a reactive metal can take up most or all of the contact, as that may be only 11 Å thick", "the search is short and can miss the lowest arrangement, and the barriers have no image lowering or band bending", "the k-mesh is shifted to leave out the zone's centre, so states at a band's very edge aren't sampled; a negative barrier means that the Fermi level lies in the band, and its size is rough", "VASP supplied the band edges' small steps from the k-mesh to the true extrema, and the spin–orbit shift"], "caution": "Some of these results are doubtful; see the notes after them.", "electron_barrier_eV": 0.36, "hole_barrier_eV": 0.87, "hse06_band_gap_eV": 1.23, "interface_energy_J_per_m2": -0.05, "interface_energy_with_no_reservoir_J_per_m2": 0.28, "values_are": "means over the cells", "cells_without_a_result": 0, "barrier_standard_error_eV": 0.1, "barrier_standard_error_is": "from the 0.14 eV by which such a contact's cells usually scatter", "chemical_potentials_against_the_elements_eV": {"Ga": -0.45, "As": -0.45, "Hf": -0.24, "Ni": -0.48}, "cells": [{"contact_face": "(001)", "contact_strains_percent": [-0.5, -0.5], "area_angstrom2": 80.4, "formula": "As45Ga40Hf42Ni20", "electron_barrier_eV": 0.26, "hole_barrier_eV": 0.97, "interface_energy_J_per_m2": 0.07, "k_mesh": [4, 4, 1], "largest_force_eV_per_angstrom": 0.104, "relaxation_settled": true, "thickest_mixed_layer_angstrom": 0.5, "contact_atoms": 62, "contact_atoms_over_3.6_angstrom_from_the_semiconductors": 38, "structure_from_the_learned_potential": {"lattice_angstrom": [[4.01, 8.019, 0.0], [-8.019, 4.01, 0.0], [-2.008, 1.889, 37.483]], "species": ["Ni", "Ni", "Ni", "Ni", "Hf", "Hf", "Hf", "Hf", "Hf", "Hf", "Hf", "Hf", "Ni", "Ni", "As", "As", "As", "As", "As", "Hf", "Ga", "Ga", "Ga", "Ga", "Ga", "As", "As", "As", "As", "As", "Ga", "Ga", "Ga", "Ga", "Ga", "As", "As", "As", "As", "As", "Ga", "Ga", "Ga", "Ga", "Ga", "As", "As", "As", "As", "As", "Ga", "Ga", "Ga", "Ga", "Ga", "As", "As", "As", "As", "As", "Ga", "Ga", "Ga", "Ga", "Ga", "As", "As", "As", "As", "As", "Ga", "Ga", "Ga", "Ga", "Ga", "As", "As", "As", "As", "As", "Ga", "Ga", "Ga", "Ga", "Ga", "As", "As", "As", "As", "As", "Ga", "Ga", "Ga", "Ga", "Ga", "Hf", "As", "As", "As", "As", "As", "Ni", "Ni", "Hf", "Hf", "Hf", "Hf", "Hf", "Hf", "Hf", "Hf", "Ni", "Ni", "Ni", "Ni", "Hf", "Hf", "Hf", "Hf", "Hf", "Hf", "Hf", "Hf", "Ni", "Ni", "Ni", "Ni", "Hf", "Hf", "Hf", "Hf", "Hf", "Hf", "Hf", "Hf", "Ni", "Ni", "Ni", "Ni", "Hf", "Hf", "Hf", "Hf", "Hf", "Hf", "Hf", "Hf"], "cartesian_positions_angstrom": [[-0.062, 2.067, -14.998], [-4.062, 4.059, -14.801], [1.957, 6.068, -14.777], [-2.049, 8.093, -14.662], [-2.367, 5.711, -13.544], [0.299, 7.81, -13.481], [-4.411, 8.326, -13.491], [-1.725, 10.46, -13.479], [-5.832, 5.657, -13.48], [3.586, 7.856, -13.454], [0.344, 4.292, -13.429], [-2.281, 2.488, -13.436], [1.991, 6.059, -12.289], [-3.996, 4.051, -12.271], [-0.067, 1.997, -11.638], [-3.77, 10.107, -11.477], [-4.156, 6.337, -11.453], [-0.17, 6.119, -11.365], [-0.019, 9.817, -11.347], [-2.072, 7.958, -11.199], [-1.95, 4.409, -11.029], [-6.178, 6.091, -10.025], [2.038, 5.945, -9.932], [-1.934, 1.752, -9.872], [-1.998, 10.18, -9.625], [-1.986, 3.88, -8.622], [-2.018, 7.912, -8.539], [-6.022, 7.997, -8.528], [2.027, 7.859, -8.456], [-6.029, 4.196, -8.466], [-0.015, 4.024, -7.138], [-3.968, 4.03, -7.13], [-3.994, 8.007, -7.1], [-0.034, 8.012, -7.091], [4.004, 8.019, -7.016], [-4.006, 2.017, -5.707], [-3.994, 6.008, -5.687], [-4.004, 10.0, -5.669], [-0.009, 2.035, -5.679], [-0.013, 6.006, -5.69], [2.005, 6.015, -4.253], [-2.005, 2.005, -4.253], [-2.005, 6.015, -4.253], [-2.005, 10.024, -4.253], [-6.015, 6.015, -4.253], [2.005, 8.019, -2.835], [-2.005, 4.01, -2.835], [-2.005, 8.019, -2.835], [-6.015, 4.01, -2.835], [2.005, 4.01, -2.835], [-4.01, 8.019, -1.418], [4.01, 8.019, -1.418], [0.0, 4.01, -1.418], [0.0, 8.019, -1.418], [-4.01, 4.01, -1.418], [-4.01, 10.024, 0.0], [0.0, 2.005, 0.0], [0.0, 6.015, 0.0], [-4.01, 2.005, 0.0], [-4.01, 6.015, 0.0], [-2.005, 6.015, 1.418], [-2.005, 10.024, 1.418], [-6.015, 6.015, 1.418], [2.005, 6.015, 1.418], [-2.005, 2.005, 1.418], [-2.005, 8.019, 2.835], [-6.015, 4.01, 2.835], [2.005, 4.01, 2.835], [2.005, 8.019, 2.835], [-2.005, 4.01, 2.835], [0.0, 4.01, 4.253], [0.0, 8.019, 4.253], [-4.01, 4.01, 4.253], [-4.01, 8.019, 4.253], [0.0, 0.0, 4.253], [0.004, 6.001, 5.69], [-3.99, 2.009, 5.669], [-4.023, 6.017, 5.706], [-4.043, 10.015, 5.678], [0.004, 2.02, 5.685], [-2.009, 10.022, 7.017], [-1.996, 2.022, 7.096], [-1.998, 5.986, 7.094], [-6.037, 6.06, 7.128], [1.987, 6.005, 7.137], [-6.204, 3.998, 8.464], [-1.853, 8.045, 8.46], [2.026, 8.017, 8.527], [-1.898, 3.996, 8.536], [-5.891, 8.041, 8.619], [-4.159, 4.016, 9.608], [-3.764, 8.091, 9.881], [0.067, 8.06, 9.928], [-4.087, 11.865, 10.023], [1.577, 4.054, 11.016], [-1.942, 3.94, 11.197], [-3.805, 5.99, 11.346], [-0.112, 5.85, 11.359], [-0.324, 1.855, 11.454], [-4.097, 2.253, 11.474], [-4.009, 9.96, 11.639], [-6.055, 6.028, 12.269], [-0.046, 8.011, 12.283], [-4.498, 7.748, 13.421], [1.717, 6.359, 13.424], [-1.848, 9.598, 13.453], [-7.66, 4.193, 13.483], [-4.445, 4.288, 13.481], [-1.796, 6.32, 13.478], [-2.315, 1.604, 13.49], [0.296, 3.65, 13.545], [-2.077, 3.965, 14.663], [-0.056, 7.972, 14.773], [-6.065, 5.963, 14.797], [-4.068, 9.961, 14.997], [-3.745, 5.663, 16.059], [2.298, 7.67, 16.09], [-5.789, 8.32, 16.097], [-3.749, 2.276, 16.054], [-0.385, 2.245, 16.074], [-2.409, 8.257, 16.102], [-6.342, 3.599, 16.1], [-0.371, 5.645, 16.052], [-2.066, 3.961, 17.357], [-4.068, 9.969, 17.503], [-6.065, 5.963, 17.433], [-0.052, 7.965, 17.425], [0.271, 3.627, 18.729], [-1.722, 9.64, 18.755], [-1.729, 6.296, 18.728], [-7.744, 4.282, 18.756], [-4.394, 4.277, 18.726], [1.612, 6.284, 18.755], [-2.382, 1.61, 18.726], [-4.387, 7.636, 18.755], [-6.069, 5.956, 20.047], [-0.055, 7.962, 20.055], [-2.061, 3.955, 19.979], [-4.06, 9.972, 20.124], [-3.712, 5.677, 21.381], [2.275, 7.646, 21.429], [-5.772, 8.29, 21.409], [-3.77, 2.292, 21.381], [-0.413, 2.22, 21.381], [-2.379, 8.278, 21.427], [-6.364, 3.626, 21.423], [-0.345, 5.604, 21.39]]}, "structure_relaxed_in_r2scan": {"lattice_angstrom": [[4.01, 8.019, 0.0], [-8.019, 4.01, 0.0], [-2.003, 1.873, 37.49]], "species": ["Ni", "Ni", "Ni", "Ni", "Hf", "Hf", "Hf", "Hf", "Hf", "Hf", "Hf", "Hf", "Ni", "Ni", "As", "As", "As", "As", "As", "Hf", "Ga", "Ga", "Ga", "Ga", "Ga", "As", "As", "As", "As", "As", "Ga", "Ga", "Ga", "Ga", "Ga", "As", "As", "As", "As", "As", "Ga", "Ga", "Ga", "Ga", "Ga", "As", "As", "As", "As", "As", "Ga", "Ga", "Ga", "Ga", "Ga", "As", "As", "As", "As", "As", "Ga", "Ga", "Ga", "Ga", "Ga", "As", "As", "As", "As", "As", "Ga", "Ga", "Ga", "Ga", "Ga", "As", "As", "As", "As", "As", "Ga", "Ga", "Ga", "Ga", "Ga", "As", "As", "As", "As", "As", "Ga", "Ga", "Ga", "Ga", "Ga", "Hf", "As", "As", "As", "As", "As", "Ni", "Ni", "Hf", "Hf", "Hf", "Hf", "Hf", "Hf", "Hf", "Hf", "Ni", "Ni", "Ni", "Ni", "Hf", "Hf", "Hf", "Hf", "Hf", "Hf", "Hf", "Hf", "Ni", "Ni", "Ni", "Ni", "Hf", "Hf", "Hf", "Hf", "Hf", "Hf", "Hf", "Hf", "Ni", "Ni", "Ni", "Ni", "Hf", "Hf", "Hf", "Hf", "Hf", "Hf", "Hf", "Hf"], "cartesian_positions_angstrom": [[-0.064, 2.111, -14.994], [-4.075, 4.082, -14.82], [1.95, 6.085, -14.771], [-2.045, 8.105, -14.797], [-2.373, 5.755, -13.54], [0.294, 7.823, -13.495], [-4.377, 8.344, -13.504], [-1.723, 10.476, -13.498], [-5.783, 5.694, -13.498], [3.576, 7.833, -13.467], [0.352, 4.327, -13.397], [-2.312, 2.474, -13.478], [2.005, 6.06, -12.224], [-3.995, 4.051, -12.245], [-0.078, 1.975, -11.624], [-3.744, 10.116, -11.476], [-4.17, 6.38, -11.44], [-0.166, 6.169, -11.349], [-0.017, 9.8, -11.369], [-2.096, 7.94, -11.13], [-1.947, 4.435, -11.062], [-6.186, 6.066, -10.039], [2.045, 5.91, -9.899], [-1.944, 1.73, -9.893], [-1.989, 10.169, -9.604], [-1.99, 3.87, -8.636], [-2.021, 7.905, -8.471], [-6.026, 7.962, -8.499], [2.023, 7.85, -8.441], [-6.023, 4.188, -8.442], [-0.035, 4.014, -7.142], [-3.952, 4.029, -7.135], [-4.004, 8.006, -7.082], [-0.028, 8.013, -7.075], [4.006, 8.02, -7.019], [-4.002, 2.022, -5.689], [-3.997, 6.004, -5.668], [-4.01, 10.006, -5.654], [-0.01, 2.033, -5.665], [-0.011, 5.999, -5.674], [2.005, 6.015, -4.253], [-2.005, 2.005, -4.253], [-2.005, 6.015, -4.253], [-2.005, 10.024, -4.253], [-6.015, 6.015, -4.253], [2.005, 8.019, -2.835], [-2.005, 4.01, -2.835], [-2.005, 8.019, -2.835], [-6.015, 4.01, -2.835], [2.005, 4.01, -2.835], [-4.01, 8.019, -1.418], [4.01, 8.019, -1.418], [0.0, 4.01, -1.418], [0.0, 8.019, -1.418], [-4.01, 4.01, -1.418], [-4.01, 10.024, 0.0], [0.0, 2.005, 0.0], [0.0, 6.015, 0.0], [-4.01, 2.005, 0.0], [-4.01, 6.015, 0.0], [-2.005, 6.015, 1.418], [-2.005, 10.024, 1.418], [-6.015, 6.015, 1.418], [2.005, 6.015, 1.418], [-2.005, 2.005, 1.418], [-2.005, 8.019, 2.835], [-6.015, 4.01, 2.835], [2.005, 4.01, 2.835], [2.005, 8.019, 2.835], [-2.005, 4.01, 2.835], [0.0, 4.01, 4.253], [0.0, 8.019, 4.253], [-4.01, 4.01, 4.253], [-4.01, 8.019, 4.253], [0.0, 0.0, 4.253], [0.015, 6.004, 5.673], [-3.992, 2.004, 5.653], [-4.027, 6.022, 5.688], [-4.039, 10.015, 5.664], [0.011, 2.018, 5.666], [-2.007, 10.023, 7.018], [-1.991, 2.012, 7.079], [-1.999, 5.989, 7.074], [-6.034, 6.073, 7.133], [1.999, 5.983, 7.14], [-6.193, 4.004, 8.44], [-1.84, 8.04, 8.44], [2.061, 8.011, 8.497], [-1.892, 3.995, 8.469], [-5.872, 8.036, 8.632], [-4.153, 4.027, 9.602], [-3.736, 8.084, 9.897], [0.102, 8.066, 9.895], [-4.061, 11.859, 10.036], [1.57, 4.06, 11.051], [-1.919, 3.923, 11.128], [-3.783, 5.994, 11.363], [-0.149, 5.854, 11.345], [-0.363, 1.845, 11.438], [-4.096, 2.274, 11.474], [-3.976, 9.953, 11.625], [-6.052, 6.03, 12.243], [-0.042, 8.024, 12.22], [-4.476, 7.718, 13.466], [1.693, 6.371, 13.394], [-1.812, 9.592, 13.464], [-7.692, 4.246, 13.498], [-4.456, 4.293, 13.496], [-1.803, 6.312, 13.49], [-2.322, 1.644, 13.502], [0.267, 3.643, 13.536], [-2.085, 3.977, 14.791], [-0.059, 7.971, 14.768], [-6.077, 5.956, 14.817], [-4.106, 9.963, 14.989], [-3.753, 5.655, 16.088], [2.291, 7.659, 16.097], [-5.799, 8.33, 16.111], [-3.744, 2.288, 16.099], [-0.395, 2.271, 16.108], [-2.431, 8.278, 16.096], [-6.372, 3.583, 16.107], [-0.4, 5.64, 16.094], [-2.071, 3.967, 17.387], [-4.074, 9.971, 17.524], [-6.079, 5.957, 17.422], [-0.065, 7.969, 17.408], [0.276, 3.627, 18.735], [-1.723, 9.641, 18.752], [-1.737, 6.31, 18.736], [-7.754, 4.292, 18.758], [-4.407, 4.284, 18.728], [1.596, 6.293, 18.754], [-2.399, 1.61, 18.728], [-4.401, 7.628, 18.748], [-6.073, 5.956, 20.063], [-0.057, 7.966, 20.078], [-2.066, 3.958, 19.961], [-4.063, 9.974, 20.099], [-3.702, 5.68, 21.372], [2.283, 7.634, 21.388], [-5.753, 8.291, 21.379], [-3.752, 2.308, 21.39], [-0.429, 2.242, 21.382], [-2.384, 8.299, 21.391], [-6.378, 3.631, 21.395], [-0.363, 5.609, 21.388]]}}, {"contact_face": "(101)", "contact_strains_percent": [-2.8, -5.7], "area_angstrom2": 96.5, "formula": "As54Ga48Hf52Ni22", "electron_barrier_eV": 0.45, "hole_barrier_eV": 0.77, "interface_energy_J_per_m2": -0.18, "k_mesh": [4, 2, 1], "largest_force_eV_per_angstrom": 0.073, "relaxation_settled": true, "thickest_mixed_layer_angstrom": 3.1, "contact_atoms": 74, "contact_atoms_over_3.6_angstrom_from_the_semiconductors": 33, "structure_from_the_learned_potential": {"lattice_angstrom": [[8.019, 0.0, 0.0], [0.0, 12.029, 0.0], [2.156, -3.318, 36.775]], "species": ["Hf", "Hf", "Hf", "Hf", "Ni", "Ni", "Ni", "Ni", "Hf", "Hf", "Hf", "Hf", "Hf", "As", "Hf", "As", "Ni", "Ni", "Hf", "Hf", "Hf", "Hf", "Hf", "As", "As", "As", "Ni", "Hf", "As", "Ga", "Hf", "Hf", "Ga", "Ga", "Ga", "Ga", "Ga", "As", "As", "As", "As", "As", "As", "Ga", "Ga", "Ga", "Ga", "Ga", "Ga", "As", "As", "As", "As", "As", "As", "Ga", "Ga", "Ga", "Ga", "Ga", "Ga", "As", "As", "As", "As", "As", "As", "Ga", "Ga", "Ga", "Ga", "Ga", "Ga", "As", "As", "As", "As", "As", "As", "Ga", "Ga", "Ga", "Ga", "Ga", "Ga", "As", "As", "As", "As", "As", "As", "Ga", "Ga", "Ga", "Ga", "Ga", "Ga", "As", "As", "As", "As", "As", "As", "Ga", "Ga", "Ga", "Ga", "Ga", "Ga", "As", "As", "As", "As", "As", "As", "Ga", "Ga", "Ga", "Ga", "Hf", "Hf", "Ga", "Ga", "As", "As", "As", "As", "As", "Hf", "Hf", "Hf", "Hf", "Ni", "As", "Ni", "Hf", "Ni", "Hf", "Hf", "Hf", "Hf", "Hf", "Hf", "Hf", "Ni", "Ni", "Ni", "Ni", "Hf", "Hf", "Hf", "Hf", "Hf", "Hf", "Hf", "Hf", "Ni", "Ni", "Ni", "Ni", "Hf", "Hf", "Hf", "Hf", "Hf", "Hf", "Hf", "Hf", "Ni", "Ni", "Ni", "Ni", "Hf", "Hf", "Hf", "Hf"], "cartesian_positions_angstrom": [[0.874, 6.139, -15.574], [0.834, 0.148, -15.488], [5.153, 9.225, -15.395], [4.896, 3.229, -15.337], [2.452, 10.205, -15.386], [2.425, 4.218, -15.102], [6.407, 1.095, -15.145], [6.422, 6.999, -15.043], [4.04, 0.11, -14.945], [7.937, 3.206, -14.84], [0.134, 9.162, -14.686], [3.939, 6.346, -14.609], [2.393, 2.07, -13.581], [3.126, 8.863, -13.672], [6.348, 11.132, -13.088], [0.061, 7.024, -13.121], [-0.017, 1.034, -13.196], [3.945, 4.094, -13.048], [6.381, 5.042, -12.901], [1.707, 11.095, -12.765], [5.684, 2.099, -12.556], [1.654, 4.99, -12.59], [5.717, 8.172, -12.4], [3.915, 0.294, -12.078], [4.0, 6.233, -11.815], [0.162, 2.983, -11.82], [4.0, 10.02, -11.696], [1.993, 7.971, -11.457], [7.92, 9.762, -11.303], [4.69, 4.065, -10.737], [2.546, 2.328, -10.528], [7.913, 0.499, -10.607], [6.702, 5.746, -10.022], [5.597, 9.94, -10.0], [2.456, 10.254, -9.909], [5.597, 1.893, -9.775], [1.286, 5.766, -9.842], [2.01, 0.27, -8.667], [6.038, 7.863, -8.685], [2.012, 8.032, -8.642], [2.025, 3.906, -8.438], [6.008, 11.868, -8.481], [6.021, 3.904, -8.355], [4.046, 7.96, -7.216], [8.005, 8.025, -7.204], [0.05, 12.017, -7.072], [0.046, 3.995, -7.006], [4.007, 4.082, -7.018], [3.964, 0.028, -7.048], [4.005, 2.03, -5.657], [4.006, 6.071, -5.648], [3.998, 9.982, -5.737], [8.016, 1.976, -5.647], [8.029, 6.052, -5.691], [8.035, 9.99, -5.713], [6.015, 10.024, -4.253], [6.015, 2.005, -4.253], [6.015, 6.015, -4.253], [2.005, 10.024, -4.253], [2.005, 2.005, -4.253], [2.005, 6.015, -4.253], [6.015, 0.0, -2.835], [6.015, 4.01, -2.835], [6.015, 8.019, -2.835], [2.005, 12.029, -2.835], [2.005, 4.01, -2.835], [2.005, 8.019, -2.835], [0.0, 8.019, -1.418], [0.0, 0.0, -1.418], [0.0, 4.01, -1.418], [4.01, 8.019, -1.418], [4.01, 0.0, -1.418], [4.01, 4.01, -1.418], [0.0, 10.024, 0.0], [0.0, 2.005, 0.0], [0.0, 6.015, 0.0], [4.01, 10.024, 0.0], [4.01, 2.005, 0.0], [4.01, 6.015, 0.0], [2.005, 6.015, 1.418], [2.005, 10.024, 1.418], [2.005, 2.005, 1.418], [6.015, 6.015, 1.418], [6.015, 10.024, 1.418], [6.015, 2.005, 1.418], [2.005, 8.019, 2.835], [2.005, 12.029, 2.835], [2.005, 4.01, 2.835], [6.015, 8.019, 2.835], [6.015, 12.029, 2.835], [6.015, 4.01, 2.835], [4.01, 4.01, 4.253], [4.01, 8.019, 4.253], [4.01, 0.0, 4.253], [8.019, 4.01, 4.253], [8.019, 8.019, 4.253], [8.019, 0.0, 4.253], [4.013, 6.015, 5.71], [4.025, 10.013, 5.618], [4.01, 2.005, 5.73], [8.076, 6.006, 5.685], [7.979, 10.035, 5.604], [8.027, 2.004, 5.765], [1.98, 10.1, 6.905], [6.01, 10.069, 7.027], [6.069, 5.893, 7.054], [2.021, 5.98, 7.182], [5.994, 1.969, 7.192], [2.033, 2.0, 7.215], [1.894, 8.169, 8.322], [6.231, 7.995, 8.495], [5.914, 11.911, 8.573], [2.057, 11.9, 8.533], [1.942, 4.003, 8.681], [5.892, 4.033, 8.659], [4.094, 8.642, 9.467], [7.952, 11.747, 9.893], [8.004, 4.146, 10.196], [4.058, 11.541, 10.228], [5.533, 6.051, 10.297], [1.82, 9.714, 10.516], [7.586, 7.953, 10.785], [3.077, 4.386, 10.845], [3.018, 6.93, 11.066], [7.058, 1.826, 11.051], [2.388, 1.733, 12.07], [6.271, 10.732, 12.2], [6.398, 4.778, 12.366], [4.607, 8.748, 12.417], [4.787, 2.761, 12.502], [0.829, 5.977, 12.48], [0.62, 11.93, 12.61], [6.367, 6.972, 12.972], [2.252, 9.848, 13.174], [2.398, 3.864, 13.143], [3.94, 11.851, 13.102], [6.312, 0.88, 13.207], [0.069, 2.917, 13.294], [3.965, 5.826, 13.403], [7.833, 8.909, 13.448], [2.424, 1.794, 14.91], [2.361, 7.816, 14.972], [6.314, 10.919, 14.984], [6.412, 4.877, 15.007], [7.946, 6.922, 15.111], [7.958, 0.974, 15.174], [3.967, 3.87, 15.172], [3.879, 10.047, 15.173], [5.416, 7.917, 15.366], [1.505, 4.871, 15.397], [5.491, 1.862, 15.455], [1.384, 10.92, 15.549], [3.975, 5.89, 16.975], [-0.055, 2.912, 17.03], [3.908, 11.921, 17.072], [-0.133, 8.876, 16.96], [5.459, 9.872, 17.342], [1.511, 6.789, 17.324], [5.528, 3.804, 17.362], [1.484, 0.85, 17.346], [3.007, 8.918, 17.639], [7.128, 5.872, 17.693], [3.069, 2.904, 17.682], [7.023, 11.952, 17.684], [5.514, 7.874, 19.07], [1.557, 4.873, 19.284], [5.495, 1.892, 19.282], [1.433, 10.878, 19.158], [7.026, 9.947, 19.48], [3.065, 6.92, 19.449], [7.091, 3.943, 19.591], [3.024, 0.891, 19.488], [4.607, 10.894, 19.864], [0.606, 7.883, 19.716], [4.679, 4.878, 19.767], [0.57, 1.854, 19.793]]}, "structure_relaxed_in_r2scan": {"lattice_angstrom": [[8.019, 0.0, 0.0], [0.0, 12.029, 0.0], [2.065, -3.358, 36.802]], "species": ["Hf", "Hf", "Hf", "Hf", "Ni", "Ni", "Ni", "Ni", "Hf", "Hf", "Hf", "Hf", "Hf", "As", "Hf", "As", "Ni", "Ni", "Hf", "Hf", "Hf", "Hf", "Hf", "As", "As", "As", "Ni", "Hf", "As", "Ga", "Hf", "Hf", "Ga", "Ga", "Ga", "Ga", "Ga", "As", "As", "As", "As", "As", "As", "Ga", "Ga", "Ga", "Ga", "Ga", "Ga", "As", "As", "As", "As", "As", "As", "Ga", "Ga", "Ga", "Ga", "Ga", "Ga", "As", "As", "As", "As", "As", "As", "Ga", "Ga", "Ga", "Ga", "Ga", "Ga", "As", "As", "As", "As", "As", "As", "Ga", "Ga", "Ga", "Ga", "Ga", "Ga", "As", "As", "As", "As", "As", "As", "Ga", "Ga", "Ga", "Ga", "Ga", "Ga", "As", "As", "As", "As", "As", "As", "Ga", "Ga", "Ga", "Ga", "Ga", "Ga", "As", "As", "As", "As", "As", "As", "Ga", "Ga", "Ga", "Ga", "Hf", "Hf", "Ga", "Ga", "As", "As", "As", "As", "As", "Hf", "Hf", "Hf", "Hf", "Ni", "As", "Ni", "Hf", "Ni", "Hf", "Hf", "Hf", "Hf", "Hf", "Hf", "Hf", "Ni", "Ni", "Ni", "Ni", "Hf", "Hf", "Hf", "Hf", "Hf", "Hf", "Hf", "Hf", "Ni", "Ni", "Ni", "Ni", "Hf", "Hf", "Hf", "Hf", "Hf", "Hf", "Hf", "Hf", "Ni", "Ni", "Ni", "Ni", "Hf", "Hf", "Hf", "Hf"], "cartesian_positions_angstrom": [[0.933, 6.21, -15.548], [0.8, 0.097, -15.461], [5.245, 9.228, -15.471], [4.9, 3.241, -15.417], [2.478, 10.184, -15.403], [2.419, 4.224, -15.134], [6.41, 1.107, -15.18], [6.472, 6.975, -15.036], [4.036, 0.125, -14.916], [7.938, 3.245, -14.84], [0.227, 9.152, -14.554], [3.997, 6.367, -14.657], [2.392, 2.073, -13.623], [3.25, 8.931, -13.67], [6.415, 11.187, -13.21], [0.108, 7.015, -13.024], [0.014, 1.104, -13.175], [3.959, 4.129, -13.181], [6.365, 5.088, -12.895], [1.729, 11.139, -12.728], [5.69, 2.129, -12.58], [1.729, 5.006, -12.579], [5.768, 8.22, -12.421], [3.93, 0.344, -12.05], [4.034, 6.29, -11.842], [0.117, 3.089, -11.834], [4.032, 10.084, -11.711], [2.059, 8.006, -11.478], [7.902, 9.76, -11.434], [4.51, 4.047, -10.855], [2.423, 2.313, -10.57], [7.85, 0.585, -10.634], [6.634, 5.756, -9.993], [5.585, 9.949, -9.99], [2.533, 10.263, -9.89], [5.584, 1.952, -9.782], [1.252, 5.768, -9.867], [2.044, 0.265, -8.661], [5.997, 7.882, -8.653], [2.001, 8.024, -8.642], [1.972, 3.907, -8.427], [5.99, 11.895, -8.475], [6.042, 3.92, -8.334], [4.019, 7.966, -7.194], [7.986, 8.037, -7.208], [0.06, 12.006, -7.114], [0.034, 3.967, -6.961], [3.989, 4.072, -7.047], [3.95, 0.009, -7.026], [4.003, 2.036, -5.655], [4.001, 6.052, -5.648], [3.996, 9.972, -5.702], [8.02, 1.94, -5.631], [8.026, 6.054, -5.682], [8.033, 9.997, -5.708], [6.015, 10.024, -4.253], [6.015, 2.005, -4.253], [6.015, 6.015, -4.253], [2.005, 10.024, -4.253], [2.005, 2.005, -4.253], [2.005, 6.015, -4.253], [6.015, 0.0, -2.835], [6.015, 4.01, -2.835], [6.015, 8.019, -2.835], [2.005, 12.029, -2.835], [2.005, 4.01, -2.835], [2.005, 8.019, -2.835], [0.0, 8.019, -1.418], [0.0, 0.0, -1.418], [0.0, 4.01, -1.418], [4.01, 8.019, -1.418], [4.01, 0.0, -1.418], [4.01, 4.01, -1.418], [0.0, 10.024, 0.0], [0.0, 2.005, 0.0], [0.0, 6.015, 0.0], [4.01, 10.024, 0.0], [4.01, 2.005, 0.0], [4.01, 6.015, 0.0], [2.005, 6.015, 1.418], [2.005, 10.024, 1.418], [2.005, 2.005, 1.418], [6.015, 6.015, 1.418], [6.015, 10.024, 1.418], [6.015, 2.005, 1.418], [2.005, 8.019, 2.835], [2.005, 12.029, 2.835], [2.005, 4.01, 2.835], [6.015, 8.019, 2.835], [6.015, 12.029, 2.835], [6.015, 4.01, 2.835], [4.01, 4.01, 4.253], [4.01, 8.019, 4.253], [4.01, 0.0, 4.253], [8.019, 4.01, 4.253], [8.019, 8.019, 4.253], [8.019, 0.0, 4.253], [4.008, 6.017, 5.704], [4.021, 10.015, 5.607], [4.011, 2.011, 5.709], [8.068, 6.004, 5.682], [7.976, 10.03, 5.596], [8.02, 2.007, 5.756], [1.979, 10.08, 6.911], [6.004, 10.076, 7.023], [6.057, 5.928, 7.074], [2.019, 5.973, 7.183], [5.984, 1.968, 7.194], [2.037, 2.01, 7.195], [1.876, 8.14, 8.33], [6.286, 8.022, 8.49], [5.92, 11.914, 8.569], [2.058, 11.924, 8.488], [1.943, 4.0, 8.68], [5.86, 4.04, 8.649], [4.123, 8.661, 9.415], [7.975, 11.801, 9.889], [7.982, 4.155, 10.146], [4.055, 11.455, 10.205], [5.533, 6.066, 10.313], [1.8, 9.688, 10.506], [7.602, 7.908, 10.79], [3.145, 4.372, 10.824], [3.043, 6.958, 11.08], [7.054, 1.858, 11.064], [2.418, 1.723, 12.031], [6.283, 10.712, 12.177], [6.438, 4.774, 12.34], [4.596, 8.742, 12.442], [4.798, 2.784, 12.635], [0.879, 5.996, 12.515], [0.592, 11.954, 12.599], [6.382, 6.952, 12.991], [2.181, 9.847, 13.128], [2.407, 3.866, 13.122], [3.949, 11.816, 13.073], [6.31, 0.882, 13.239], [0.092, 2.932, 13.31], [3.976, 5.822, 13.413], [7.784, 8.917, 13.487], [2.474, 1.763, 14.875], [2.367, 7.835, 14.933], [6.292, 10.929, 14.975], [6.437, 4.884, 14.981], [7.965, 6.917, 15.106], [8.012, 1.02, 15.183], [4.022, 3.852, 15.202], [3.878, 10.097, 15.195], [5.409, 7.928, 15.377], [1.57, 4.89, 15.409], [5.546, 1.84, 15.528], [1.362, 10.931, 15.551], [4.025, 5.88, 16.976], [-0.015, 2.929, 17.008], [3.893, 11.895, 17.077], [-0.149, 8.863, 16.925], [5.437, 9.832, 17.354], [1.511, 6.772, 17.303], [5.537, 3.767, 17.381], [1.473, 0.832, 17.359], [2.959, 8.923, 17.637], [7.136, 5.872, 17.704], [3.048, 2.883, 17.691], [6.995, 11.934, 17.714], [5.447, 7.86, 19.067], [1.562, 4.899, 19.29], [5.463, 1.899, 19.282], [1.379, 10.896, 19.171], [6.947, 9.957, 19.487], [3.014, 6.963, 19.436], [7.087, 3.964, 19.554], [2.989, 0.922, 19.515], [4.484, 10.851, 19.895], [0.534, 7.916, 19.713], [4.655, 4.864, 19.778], [0.526, 1.872, 19.828]]}}], "notes_on_the_results": {"notes": ["in cells 1 and 2 the two interfaces together are rich in the semiconductor's anions, as the search could choose among a face's endings and add atoms; a real contact with fewer to draw on could have another barrier", "in 1 of its 2 cells the two crystals have mixed, so the interface isn't abrupt: the barrier there is that of the mixed layer found, and not of the contact's own crystal and face, and the interface energy includes the heat of that reaction, as far as this thin cell and short search let it go", "the search could add or remove atoms at the chemical potentials given, as if from a reservoir, and the interface energy includes what that gained; had the two crystals been their only source, with pure elements left over, the same cells would give 0.28 J/m², or less if those elements reacted in turn", "the calculated gap is 0.2 to 0.4 eV narrower than the measured one"]}, "run_times": ["structure search with the learned potential PET-MAD, 2 runs (147 to 176 atoms): 562 to 678 s each on 16 vCPUs (AMD EPYC).", "r²SCAN relaxation in our DFT code, 2 runs (147 to 176 atoms): 353 to 673 s each on 16 vCPUs (AMD EPYC, Intel Xeon).", "r²SCAN single point in our DFT code (147 atoms): 757 s on 60 vCPUs (AMD EPYC).", "r²SCAN single point in our DFT code (176 atoms): 622 s on 60 vCPUs (Intel Xeon)."]}